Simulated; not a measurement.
{"formula": "YNiO3", "space_group": "R-3c", "property": "band gap", "method": {"name": "HSE06, without phonons or spin–orbit coupling", "program": "dft", "known_error": "In our tests HSE06 and r²SCAN disagreed on which magnets are half-metals, as on Co₂MnSi and Co₂FeSi, and we have no test of one spin's gap against measurement."}, "notes": ["HSE06 exaggerates a metal's splitting of the spins, and can make a half-metal of one that really has no such gap, or no moments.", "The calculation keeps the crystal's symmetry, so it could miss a gap that needs orbitals or charges to order, or atoms to pair.", "The remaining notes are on the crystal's structure and ground state.", "r²SCAN+U can choose the wrong magnetic order, or give one to a crystal that really has none."], "caution": "Some of these results are doubtful; see the notes after them.", "structure": {"cell": {"a": 5.395, "c": 12.486}, "sites": [["Y", "6a", 0, 0, 0.25], ["Ni", "6b", 0, 0, 0], ["O", "18e", 0.413, 0, 0.25]], "relaxed_in": "r²SCAN+U (U = 2.4 eV on Ni)", "starting_structure": "a calculated one from the Alexandria database"}, "values": {"band_gap_eV": 0.0, "gap_of_one_spin_eV": 4.01, "sizes_of_the_largest_moments_within_atomic_spheres_μB": {"Ni": 1.15}}, "measured": ["Measured on YNiO3 (monoclinic perovskite, P21/c): ordered moment 0.7 μB (for Ni, Ni4+ site of charge-disproportionated structure).", "Measured on YNiO3 (monoclinic perovskite, P21/c): ordered moment 1.4 μB (for Ni, Ni2+ site of charge-disproportionated structure).", "Measured on YNiO3 (monoclinic distorted perovskite, insulating state, P21/c): ordered moment 0.7 μB (powder, for Ni)."], "ground_state": {"method": "r²SCAN+U", "program": "dft", "energy_above_hull_meV_per_atom": 47, "band_gap_eV": 0.0, "magnetic_order": "ferromagnetic"}, "notes_on_the_results": {"notes": ["Those differ slightly, which adds to the error of any difference between the runs, and can by itself fail a check.", "The valence and conduction bands overlap, by at least 0.60 eV.", "It is a half-metal in HSE06: the minority spin has a gap of 4.01 eV, with the Fermi level about 1.6 eV above the gap's lower edge.", "In r²SCAN+U it is a half-metal too.", "The remaining notes are on the crystal's structure and ground state.", "The crystal lies 47 meV per atom above another structure of this formula, one from the Materials Project in space group Pnma.", "The Ni ions lie on a symmetry axis and, by a rough count from the net moment, may have their d level partly filled, and no run started from a Jahn–Teller distortion that alternates from ion to ion. So r²SCAN+U could have missed a gap that needs such a distortion, or an order of the orbitals or charges.", "The crystal comes out as a metal with its U, which suits insulators: a U favours moments, and an order of charges or orbitals that would open a gap can be missed."]}, "run_times": {"this_property": ["HSE06 single point with band energies, 2 runs (10 atoms, 175 k-points, bands at 11 k-points, spin-polarised): 48 to 51 s each on 16 vCPUs (AMD EPYC).", "PBEsol+U single point, 5 runs (10 atoms, 3×3×3 k-mesh, spin-polarised): 5 to 6 s each on 4 vCPUs (AMD EPYC), summing to 27 s.", "PBEsol+U search for the lowest filling of the orbitals (10 atoms, 3×3×3 k-mesh, spin-polarised, light settings): 5 s on 4 vCPUs (AMD EPYC).", "PBEsol+U single point (10 atoms, 3×3×3 k-mesh, spin-polarised): 6 s on 4 vCPUs (AMD EPYC).", "Together these used 29 vCPU-minutes."]}}